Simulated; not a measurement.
{"formula": "BaMg4Zn", "space_group": "Pmma", "property": "surface energy and work function", "of": {"face": "(0 0 1)", "termination": "Ba, with 2 Mg at 1.02 Å beneath it as cut"}, "method": {"name": "r²SCAN on a slab", "program": "dft", "known_error": "In our r²SCAN tests, work functions were 0.2 eV too low on average and up to 0.7 (37 faces of 16 crystals), and five elements' mean surface energies within 21% of measurement; compounds' are untested."}, "notes": ["The surface stress is rough: in our test on one face of a metal, it went from 0.8 to 1.9 N/m with the mesh and the thickness.", "The cut breaks 20.1 Ba–Mg (3.86 Å) and 5.0 Ba–Zn (3.35 Å) bonds per nm², for the two new faces together.", "The slab is bare and stoichiometric. A learned potential (PET-OMat) chose its cut and starting positions, from which r²SCAN relaxed it. A reconstruction may have been missed, and no other thickness was tried."], "values": {"surface_energy_J_per_m2": 0.54, "work_function_eV": 2.25, "tensile_surface_stress_averaged_over_directions_N_per_m": 0.5, "outer_atoms_move_out_from_slab_middle_A": {"Ba": -0.04}}, "structure": {"cell": {"a": 8.645, "b": 4.594, "c": 8.233}, "sites": [["Ba", "2e", 0.25, 0, 0.4002], ["Mg", "2a", 0, 0, 0], ["Mg", "2f", 0.25, 0.5, 0.045], ["Mg", "4j", 0.0677, 0.5, 0.724], ["Zn", "2e", 0.25, 0, 0.8077]], "relaxed_in": "r²SCAN", "starting_structure": "a calculated one from the Alexandria database", "slab": {"atoms": 24, "thickness_A": 16.5, "surface_cell": {"a": 4.59, "b": 8.65, "gamma": 90.0}}}, "ground_state": {"method": "r²SCAN", "program": "dft", "energy_above_hull_meV_per_atom": 19, "magnetic_order": "none"}, "run_times": {"this_property": ["The learned potential PET-OMat, first guess at the structure, which DFT may not use (12 atoms): 11 s on 4 vCPUs (AMD EPYC).", "The learned potential PET-OMat, screening and relaxations of candidate slabs, 3 runs (at most 112 atoms): from 37 s (1 face) to 5.1 min (13 faces) on 16 vCPUs, summing to 6.6 min.", "r²SCAN relaxation in a fixed cell, 6 runs (cell with vacuum): from 36 s (24 atoms, 40 k-points, 4 steps) to 2.0 min (48 atoms, 24 k-points, 5 steps) on 16 vCPUs (Intel Xeon), summing to 7.7 min.", "r²SCAN single point, 11 runs: from 19 s (24 atoms, 84 k-points, cell with vacuum) to 2.0 min (48 atoms, 48 k-points, cell with vacuum) on 16 vCPUs, summing to 11 min.", "Together these used 6.6 vCPU-hours.", "These runs were for 6 cuts of its faces together."]}}